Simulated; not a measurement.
{"formula": "BaPd2Sb2", "space_group": "I4/mmm", "property": "phonon spectrum", "method": {"name": "harmonic phonons by finite displacements in r²SCAN+rVV10", "program": "Our DFT code for the forces and phonopy 4.13 for the interpolation, with our own scripts for the force constants and sums", "known_error": "In our tests of r²SCAN, 11 of 136 crystals with a measured structure had an imaginary mode, and in 7 crystals whose lowest mode was at 20i to 73i cm⁻¹, VASP's lay within 9 cm⁻¹ of it."}, "notes": ["The force constants are from frozen waves at 10 distinct wavevectors, on a superlattice that is at least 13 Å across.", "The electrons are smeared by 0.15 eV, which weakens any anomaly that comes from the Fermi surface.", "The zone's boundary is listed only where a wave doubles the cell.", "In a metal an imaginary mode can depend on the functional: in our test on a compound without moments, one of about 70i cm⁻¹ in r²SCAN was a real 75 in PBEsol.", "The k-points can move a metal's low modes far: in our tests a denser mesh raised one by half in one metal, and made a large imaginary one real in another.", "The dispersion's lines are in the reciprocal axes of the conventional cell, and run from Γ up to the wave that doubles the primitive cell. A point with * is interpolated, which is least sure for the lowest branches, and can make a real mode imaginary. A mode with * that lies below the lowest calculated one may be the interpolation's own error.", "A negative frequency is an imaginary one.", "Wavevectors q are in the reciprocal axes of the conventional cell.", "The values leave out spin–orbit coupling."], "caution": "Some of these results are doubtful; see the notes after them.", "structure": {"cell": {"a": 4.715, "c": 11.056}, "sites": [["Ba", "2a", 0, 0, 0], ["Pd", "4d", 0, 0.5, 0.25], ["Sb", "4e", 0, 0, 0.3653]], "relaxed_in": "r²SCAN+rVV10", "starting_structure": "a calculated one from the Materials Project"}, "values": {"has_imaginary_modes": true, "most_imaginary_frequency_cm-1": -37, "most_imaginary_at": "q = (0, 0, 1/2)", "highest_frequency_cm-1": 166, "optical_frequencies_at_gamma_cm-1": [-37, -37, 96, 97, 97, 100, 138, 152, 161, 161, 166, 166], "frequencies_at_zone_boundary_cm-1": {"q = (0, 0, 1)": [-32, -32, 48, 48, 86, 86, 86, 86, 104, 122, 160, 160, 163, 165, 165], "q = (1/2, 1/2, 0)": [21, 64, 67, 77, 86, 87, 90, 108, 111, 131, 146, 147, 149, 150, 153], "q = (1/2, 0, 1/2)": [28, 32, 55, 70, 80, 92, 93, 94, 108, 136, 147, 148, 155, 162, 164]}, "dispersion_cm-1": {"(ζ, 0, 0)": {"ζ = 0": [-37, -37, 0, 0, 0, 96, 97, 97, 100, 138, 152, 161, 161, 166, 166], "ζ = 1/4*": [-32, 29, 29, 48, 63, 89, 92, 96, 103, 136, 149, 154, 160, 162, 165], "ζ = 1/2": [31, 31, 56, 68, 79, 91, 92, 95, 107, 137, 147, 151, 152, 161, 164], "ζ = 3/4*": [-19, 47, 50, 52, 72, 87, 89, 102, 105, 129, 153, 158, 161, 161, 164], "ζ = 1": [-32, -32, 48, 48, 86, 86, 86, 86, 104, 122, 160, 160, 163, 165, 165]}, "(ζ, ζ, 0)": {"ζ = 0": [-37, -37, 0, 0, 0, 96, 97, 97, 100, 138, 152, 161, 161, 166, 166], "ζ = 1/12*": [-37, -26, 19, 20, 32, 93, 96, 98, 101, 137, 151, 160, 160, 165, 166], "ζ = 1/8*": [-36, 12, 27, 29, 45, 91, 94, 96, 104, 137, 150, 159, 159, 164, 165], "ζ = 1/4": [-25, 49, 50, 65, 69, 87, 88, 94, 108, 132, 144, 155, 156, 158, 162], "ζ = 3/8*": [16, 61, 63, 71, 85, 88, 95, 97, 109, 130, 144, 151, 152, 154, 155], "ζ = 1/2": [21, 64, 67, 77, 86, 87, 90, 108, 111, 131, 146, 147, 149, 150, 153]}, "(0, 0, ζ)": {"ζ = 0": [-37, -37, 0, 0, 0, 96, 97, 97, 100, 138, 152, 161, 161, 166, 166], "ζ = 1/4*": [-38, -38, 19, 19, 27, 96, 96, 98, 98, 136, 154, 161, 161, 165, 165], "ζ = 1/3*": [-38, -38, 24, 24, 36, 95, 95, 97, 98, 135, 155, 160, 160, 165, 165], "ζ = 1/2": [-37, -37, 34, 34, 52, 93, 93, 95, 100, 131, 157, 160, 160, 165, 165], "ζ = 3/4*": [-34, -34, 44, 44, 73, 88, 88, 92, 103, 125, 160, 160, 161, 165, 165], "ζ = 1": [-32, -32, 48, 48, 86, 86, 86, 86, 104, 122, 160, 160, 163, 165, 165]}}, "density_of_states": {"bin_width_cm-1": 10, "percent_of_modes": [0, 1, 2, 4, 4, 5, 4, 6, 10, 10, 9, 0, 2, 5, 8, 17, 9], "percent_imaginary": 3.0}, "mean_frequency_cm-1": null, "zero_point_energy_meV_per_atom": null, "vibrational_entropy_J_per_K_mol_atoms": null, "isochoric_heat_capacity_J_per_K_mol_atoms": null}, "ground_state": {"method": "r²SCAN+rVV10", "program": "our DFT code", "energy_above_hull_meV_per_atom": 12, "magnetic_order": "none"}, "notes_on_the_results": {"notes": ["The imaginary modes weren't calculated again with more k-points, although too few can make one where the bands are steep.", "There are imaginary modes at 4 of the 10 wavevectors that were calculated. The lowest calculated mode is 37i cm⁻¹ at q = (0, 0, 1/2). It has 59% of its kinetic energy on Pd and 38% on Sb, and moves the atoms mostly perpendicular to c. Pd moves furthest. So the crystal, as calculated, would distort at 0 K, unless zero-point motion prevents it. Heat can make such a structure stable, which harmonic phonons can't show.", "The sums over the modes don't count as values, since they need every mode to be real. With every imaginary mode, which is 3.0% of all, taken as a real one of the same size, the sums over the zone give a mean frequency of 103 cm⁻¹, a zero-point energy of 19.2 meV per atom, and at 298 K an entropy of 46.0 and a heat capacity of 24.3 J/(K·mol of atoms). The lowest gap in the spectrum runs from 111 to 122 cm⁻¹.", "The remaining notes are on the crystal's structure and ground state.", "The crystal lies 12 meV per atom above another structure of this formula, one from the Materials Project in space group P4/nmm."]}, "run_times": {"this_property": ["Our DFT code, r²SCAN+rVV10 single point (5 atoms, 1,024 k-points): 36 s on 4 vCPUs (Intel Xeon).", "Our DFT code, r²SCAN+rVV10 single point, 35 runs: from 23 s (10 atoms, 512 k-points) to 4.7 min (20 atoms, 256 k-points) on 16 vCPUs, summing to 64 min.", "phonopy, phonon spectrum and thermal properties from given force constants (5 atoms): 4 s on 4 vCPUs (Intel Xeon).", "phonopy, phonon density of states from given force constants (5 atoms): 2 s on 4 vCPUs (AMD EPYC).", "phonopy, phonon dispersion from given force constants (5 atoms): 2 s on 4 vCPUs (Intel Xeon).", "Together these used 17 vCPU-hours."]}}